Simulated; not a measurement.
{"formula": "Rb2TeBr6", "space_group": "Fm-3m", "property": "relaxed structure and ground state", "method": {"name": "MS2", "program": "VASP 6.6.1", "in_general": "The crystal is relaxed with density functional theory in VASP, a plane-wave PAW code, using MS2, a meta-GGA functional, with spin. DFT starts from a learned potential's guess (PET-MAD or PET-OMat) where that lies near the starting structure, and from the starting structure too where the guess goes far. A few collinear magnetic orders are tried wherever a moment survives, and the relaxation keeps the starting symmetry unless such an order lowers it. All this is at 0 K, for perfectly ordered crystals, without zero-point energy, spin–orbit coupling, a Hubbard U or long-range dispersion forces. VASP gives the energies, forces and stresses, and our own optimiser moves the atoms and the cell, with the stress corrected for the finite cutoff. In our tests, runs on one structure settled in states up to 0.17 eV per atom apart, and volumes were up to 8% too small."}, "values": {"volume_Å3_per_atom": 35.7, "density_g_per_cm3": 4.02, "formation_energy_eV_per_atom": -1.097, "band_gap_eV": 2.1, "least_direct_gap_eV": 2.36, "magnetic_order": "none"}, "structure": {"cell": {"a": 10.872}, "sites": [["Rb", "8c", 0.25, 0.25, 0.25], ["Te", "4a", 0, 0, 0], ["Br", "24e", 0.2488, 0, 0]], "relaxed_in": "MS2", "starting_structure": "a calculated one from the Materials Project", "before_relaxation": {"space_group": "Fm-3m", "cell": {"a": 11.128}, "sites": [["Rb", "8c", 0.25, 0.25, 0.25], ["Te", "4a", 0, 0, 0], ["Br", "24e", 0.2457, 0, 0]]}}, "notes_on_the_results": {"notes": ["Relaxed Rb₂TeBr₆: space group Fm-3m, 9 atoms in the primitive cell, 35.70 Å³ per atom, 4.02 g/cm³", "Neighbours: Rb has 12 Br at 3.84 Å [RbBr₁₂ cuboctahedron]. Te has 6 Br at 2.70 Å [TeBr₆ octahedron]. Br has 1 Te at 2.70 Å and 4 Rb at 3.84 Å.", "Formation energy: −1.097 eV per atom, from bcc Rb (space group Im-3m), trigonal Te (space group P3_121) and solid Br₂ (space group Cmce).", "Magnetism: no moments survive from a start with parallel spins.", "Band gap (MS2): 2.10 eV, indirect, from W to L. The least direct gap is 2.36 eV, at L."]}, "run_times": {"this_calculation": ["The learned potential PET-MAD, first guess at the structure, which DFT may not use (9 atoms): 13 s on 4 vCPUs (AMD EPYC).", "VASP, MS2 single point (9 atoms, 16 k-points, spin-polarised, light settings): 2.1 min on 4 vCPUs (AMD EPYC).", "The learned potential PET-OMat, finite-difference Hessian to precondition DFT's relaxation, 2 runs (9 atoms): 8 to 10 s each on 4 vCPUs.", "VASP, MS2 relaxation, 2 runs (9 atoms, 3 steps): 3.8 min (4×4×4 k-mesh) and 4.9 min (16 k-points) on 4 vCPUs (AMD EPYC).", "VASP, MS2 single point with band energies (9 atoms, 3×3×3 k-mesh, bands at 33 k-points): 6.5 min on 4 vCPUs (AMD EPYC).", "Together these used 71 vCPU-minutes."]}}